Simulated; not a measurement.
{"fragment": "SiBr2", "formula": "SiBr2", "face": "ZrSi₂(021)", "about": "Part of a network of reactions for the thermal atomic layer deposition of ZrSi2 on itself. The slab was cut from the crystal at rev-vdW-DF2's lattice (a = 3.698, b = 14.789, c = 3.674 Å), and is 8.9 Å thick, with its lowest 56% of atoms held and Si outermost. In rev-vdW-DF2 it had the lowest surface energy, by only 2.8%, of 36 endings of 9 low-index faces that aren't polar, each in its smallest cell, at chemical potentials midway between those of the film's equilibria with its two neighbouring solids. In rev-vdW-DF2's tests of this slab with Cl, CO and an adatom, a finer k-mesh than the energies' moved an energy of adsorption by up to 0.02 eV (1.3%), a wider cell (where the site was the same) by 0.03 eV (2.3%), and more held layers by 0.10 eV (7.1%), where the percentages are of those energies' mean size. By rev-vdW-DF2's static energies this ending would take up more Si even at the film's Si-poor limit, so a lone fragment here binds to a face that would probably be partly covered.", "method": "Plane-wave PAW DFT. rev-vdW-DF2 made the structures and vibrations, from starts that learned potentials proposed, and r²SCAN+rVV10, optB88-vdW and RPBE are single points on those structures. optB88-vdW is close kin to rev-vdW-DF2, so their agreement shows little, and RPBE has no dispersion, so it binds large fragments too weakly. A star marks what is adsorbed. Each fragment is alone in its cell on a clean face, where a film that grows is crowded and rough. Energies are electronic, with no zero-point energy unless they say so. The slab is Zr18Si36, with its lowest 30 atoms held, in a cell of 0.92 nm² by 25 Å, with a dipole correction. Its k-mesh is 2×2 shifted for structures and 3×3 for energies, which are extrapolated from a Gaussian smearing of 0.2 eV. Each energy had a search for lower electronic states. rev-vdW-DF2's also tested for a magnet, and the other methods have spin only where it found one. Free molecules and solids were relaxed in rev-vdW-DF2 too, in cells and meshes of their own, and each method has one cutoff for them and the slab. Atoms count as bonded within 1.22 times the sum of their covalent radii plus 0.1 Å, and hollows of different stacking aren't told apart. Wavenumbers are with the slab held still, so by the reduced mass the stretch of a bond to one of its atoms is too low, by up to about half where that atom is much the lighter.", "search": "The learned potential PET-MAD relaxed 112 starts, which were made by docking it at random sites. It then tried 64 changes to the lowest. Another learned potential relaxed 144 more starts. DFT relaxed 5 of the proposed structures.", "known_errors": ["Against 9 binding energies of H, O and small molecules on Ru, Rh and Ir, derived from measurements, the mean absolute error was 0.33 eV (29% of the mean size) in rev-vdW-DF2, 0.49 (43%) in r²SCAN+rVV10, 0.33 (29%) in optB88-vdW and 0.29 (25%) in RPBE. In rev-vdW-DF2, all of them were too strong. RPBE's error is mostly that of NH₃ and two alkanes, which it binds too weakly or not at all. In rev-vdW-DF2, 7 differences between them of over 0.2 eV (0.61 on average) were 25% off, and 100% had the right sign. So rev-vdW-DF2 missed our pass mark (0.2 eV and 25%, with differences under 50% off and 85% right in sign). Trends between faces are barely tested. No measured case had a halogen, a precursor or a large ligand, or was on Mo or a compound.", "A random 75 early fragments were searched again, about three times as hard and from another seed. In rev-vdW-DF2 that found a state over 0.1 eV lower (3% of a mean formation energy) in 6 of them, by at most 0.8 eV. The larger ones among them had had about 50 to 65 starts on PET-MAD, where later ones have 112."], "first_starts_that_became_something_else_on_PET-MAD": {"SiBr* + Br*": 17, "2 Br* + Si*": 9}, "adsorption_energy_eV": {"reaction": "SiBr2(g) → SiBr2*", "rev-vdW-DF2": -2.38, "r²SCAN+rVV10": -2.77, "optB88-vdW": -2.33, "RPBE": -1.65, "range": "1.12 eV, 49% of their mean size (0.44 eV without RPBE)", "signs": "agree"}, "formation_energy_eV": {"reaction": "2 HBr(g) + SiH4(g) → SiBr2* + 3 H2(g)", "rev-vdW-DF2": -2.6, "r²SCAN+rVV10": -2.71, "optB88-vdW": -2.6, "RPBE": -1.79, "range": "0.92 eV, 38% of their mean size (0.11 eV without RPBE)", "signs": "agree"}, "desorption": {"about": "Whole, by detailed balance with an ideal gas, assuming that every collision sticks with no barrier, on 15 sites a nm². It may react sooner. The adsorbate's atoms vibrate harmonically on a rigid slab, with imaginary modes and those under 50 cm⁻¹ raised to that, which understates the entropy of what is loosely bound.", "°C": [200, 300, 400], "rev-vdW-DF2_zero_point_change_on_adsorbing_eV": 0.04, "free_energy_of_adsorption_at_10_Pa_eV": {"rev-vdW-DF2": [-1.05, -0.79, -0.53], "r²SCAN+rVV10": [-1.44, -1.18, -0.92], "optB88-vdW": [-1.0, -0.74, -0.48], "RPBE": [-0.32, -0.06, 0.2]}, "log10_rate_constant_per_s": {"rev-vdW-DF2": [-7.5, -3.2, -0.3], "r²SCAN+rVV10": [-11.6, -6.6, -3.2], "optB88-vdW": [-6.9, -2.8, 0.1], "RPBE": [0.3, 3.2, 5.2], "range": [11.9, 9.8, 8.4], "range_without_RPBE": [4.7, 3.8, 3.3]}}, "in_rev-vdW-DF2": {"bonded": "Si to 2 Si and 1 Zr", "bonds_to_the_slab_Å": {"Si2–Si(s)": [2.4, 2.4], "Si2–Zr(s)": [3.28]}, "own_bonds_Å": {"Br1–Si2": 2.27, "Si2–Br3": 2.3}, "bader_charge_e": -0.29, "bader_charges_e": {"Br1": -0.64, "Si2": 0.97, "Br3": -0.62}, "work_function_eV": {"clean": 4.95, "with_it": 5.11}, "d_band_centre_of_the_bonded_atoms_when_clean_eV": 1.29, "largest_move_of_a_slab_atom_Å": 0.11, "wavenumbers_cm-1": "29 33 50 64 78 142 272 347 401", "poses_and_their_eV_above_it_on_the_structures_mesh": [["Si to 2 Si and 2 Zr; Br to 1 Zr", 0.0], ["Si to 2 Si and 1 Zr", 0.0], ["Si to 1 Si and 1 Zr; Br to 1 Zr", 0.37], ["Si to 1 Si and 1 Zr", 0.38]], "structure_Å": "Br1 0.00 0.00 2.74; Si2 1.34 -0.90 1.13; Br3 2.95 -1.98 2.37; Zr(s) 3.15 -2.12 -1.31; Si(s) 0.46 -2.45 -0.46; Si(s) 2.45 0.50 -0.46"}, "doubts": ["Some of these results are doubtful; see the notes after them."], "notes_on_the_results": {"doubts": ["In DFT 1 of its 5 starts didn't stay whole, and the lowest of those became SiBr* + Br*, so this minimum may be a high and short-lived one, whose energy is no guide to how strongly the face binds it."]}, "run_times": ["a search for a fragment's poses with the learned potential PET-MAD (57 atoms): 246 s on 16 vCPUs (AMD EPYC).", "relaxations with a learned potential, and not DFT (57 atoms): 18 s on one shared H100.", "rev-vdW-DF2 relaxation of a slab, 6 runs (54 to 57 atoms): 18 to 135 s each on 16 vCPUs (AMD EPYC, Intel Xeon).", "rev-vdW-DF2 single point on a slab, with a search for lower electronic states, 4 runs (54 to 57 atoms): 11 to 266 s each on 16 vCPUs (AMD EPYC, Intel Xeon).", "r²SCAN+rVV10 single point on a slab, with a search for lower electronic states, 2 runs (54 to 57 atoms): 105 to 112 s each on 16 vCPUs (Intel Xeon).", "optB88-vdW single point on a slab, with a search for lower electronic states, 2 runs (54 to 57 atoms): 48 to 50 s each on 16 vCPUs (Intel Xeon).", "RPBE single point on a slab, with a search for lower electronic states, 2 runs (54 to 57 atoms): 11 to 16 s each on 16 vCPUs (AMD EPYC).", "rev-vdW-DF2 force constants of an adsorbate by finite differences in the DFT code (57 atoms): 196 s on 16 vCPUs (Intel Xeon)."]}